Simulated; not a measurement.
{"formula": "CuHfSnS3", "space_group": "Pmma", "property": "band gap", "method": {"name": "HSE06, without phonons or spin–orbit coupling, but for the values that name the coupling", "program": "dft", "known_error": "In our tests HSE06 closed several narrow gaps, of up to 0.3 eV, and an optical one of 0.75 eV. A zero can also be false where the real crystal has a lower symmetry."}, "notes": ["The calculation keeps the crystal's symmetry, so it could miss a gap that needs orbitals or charges to order, or atoms to pair."], "values": {"band_gap_eV": 0.0, "band_gap_with_spin_orbit_eV": 0.0}, "structure": {"cell": {"a": 9.646, "b": 3.553, "c": 7.396}, "sites": [["Cu", "2e", 0.25, 0, 0.0911], ["Hf", "2b", 0, 0.5, 0], ["Sn", "2e", 0.25, 0, 0.4986], ["S", "2f", 0.25, 0.5, 0.8915], ["S", "4i", 0.0441, 0, 0.2425]], "relaxed_in": "r²SCAN+rVV10", "starting_structure": "a calculated one from the Alexandria database"}, "ground_state": {"method": "r²SCAN+rVV10", "program": "dft", "energy_above_hull_meV_per_atom": 106, "band_gap_eV": 0.0, "band_gap_with_spin_orbit_eV": 0.0, "magnetic_order": "none"}, "notes_on_the_results": {"notes": ["When HSE06 is made self-consistent with spin–orbit coupling, there is still no gap.", "The remaining notes are on the crystal's structure and ground state.", "The crystal's relaxation began in space group P2_1/m with 12 atoms in the primitive cell, and ended within 0.03 Å of the higher symmetry of space group Pmma."]}, "run_times": {"this_property": ["HSE06 single point with band energies (12 atoms, 64 k-points, bands at 5 k-points): 35 s on 16 vCPUs (Intel Xeon).", "HSE06 single point (12 atoms, 64 k-points): 24 s on 16 vCPUs (AMD EPYC).", "r²SCAN+SOC single point with band energies (12 atoms, 120 k-points, with a search for the band edges over many further k-points): 51 s on 16 vCPUs (Intel Xeon).", "HSE06+SOC single point with band energies (12 atoms, 64 k-points, bands at 2 k-points): 5.1 min on 32 vCPUs (Intel Xeon).", "r²SCAN single point (12 atoms, 40 k-points): 14 s on 4 vCPUs (Intel Xeon).", "r²SCAN single point (12 atoms, 352 k-points): 21 s on 16 vCPUs (Intel Xeon).", "r²SCAN single point with band energies (12 atoms, 168 k-points, bands at 273 k-points): 24 s on 16 vCPUs (Intel Xeon).", "Together these used 3.4 vCPU-hours."]}}